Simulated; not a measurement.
{"formula": "Dy3CuSiS7", "space_group": "P6_3", "property": "Bader charges", "method": {"name": "r²SCAN, with Bader's analysis of the density", "program": "our DFT code", "known_error": "In our tests on ten compounds of lanthanides with 4f in the core, our DFT code's charge on the lanthanide was 0.03 to 0.08 e higher than VASP's, and no other element's differed by more."}, "notes": ["Sites are numbered by element in the order of the structure's list, and are given only where an element's atoms differ by 0.05 e or more.", "A Bader charge is not an oxidation state: in a salt it's usually smaller, and in an alloy it also counts how the atoms share the space.", "Our own script averages the atoms' charges, and gives any maximum of the density on a bond between two like atoms of a non-metal or metalloid to those atoms.", "The remaining notes are on the crystal's structure and ground state.", "Dy is calculated as trivalent, with its 4f electrons held in the core, so their moment and levels are left out. Its PAW file is pslibrary's, regenerated with an added f projector that was set by agreement with VASP.", "r²SCAN puts Cu's and Ag's filled d levels too high, so such a compound's gap is typically 0.6 to 1.1 eV too narrow, and can close."], "structure": {"cell": {"a": 9.862, "c": 5.689}, "sites": [["Dy", "6c", 0.1291, 0.3574, 0], ["Cu", "2a", 0, 0, 0.4563], ["Si", "2b", "1/3", "2/3", 0.5892], ["S", "2b", "1/3", "2/3", 0.2201], ["S", "6c", 0.0943, 0.257, 0.4721], ["S", "6c", 0.1067, 0.5833, 0.7378]], "relaxed_in": "r²SCAN", "starting_structure": "a calculated one from the Materials Project"}, "values": {"mean_charges_e": {"Dy": 1.98, "Cu": 0.38, "Si": 2.71, "S": -1.29}, "charges_of_unlike_sites_e": {"S1": -1.39, "S2": -1.2, "S3": -1.35}, "mean_basin_volumes_Å3": {"Dy": 15.6, "Cu": 12.5, "Si": 5.3, "S": 25.0}}, "ground_state": {"method": "r²SCAN", "program": "our DFT code", "energy_above_hull_meV_per_atom": 0, "magnetic_order_without_4f_moments": "none"}, "run_times": {"this_property": ["Our DFT code, r²SCAN single point with Bader charges (24 atoms, 112 k-points): 17 s on 16 vCPUs (AMD EPYC)."]}}